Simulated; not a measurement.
{"formula": "C12H24Br8Fe3N24", "space_group": "P-3", "property": "refractive index and optical absorption", "method": {"name": "r²SCAN+rVV10 by independent particles, moved to HSE06's gap, without excitons, local fields, phonons or spin–orbit coupling", "program": "dft", "known_error": "We have no test on magnets, and in our tests on 54 other crystals with direct gaps over 1.2 eV, it missed the refractive index measured below the gap by 3% on average."}, "notes": ["The onsets share the error of HSE06's gap. In our tests on 44 magnetic insulators of 3d metals, HSE06 missed the measured gap, mostly an edge of absorption, by 0.7 eV on average, and was usually too wide.", "The remaining notes are on the crystal's structure and ground state.", "Without a U, the gap in r²SCAN+rVV10 of a compound with moments on an open d shell can be several times too narrow.", "r²SCAN+rVV10 can choose the wrong magnetic order, or give one to a crystal that really has none."], "caution": "Some of these results are doubtful; see the notes after them.", "values": {"refractive_index_at_long_wavelengths": 1.75, "electronic_permittivity": 3.05, "refractive_index_at_589_nm": 1.79, "refractive_index_at_589_nm_by_polarisation": {"across c": 1.81, "along c": 1.75}, "birefringence_at_long_wavelengths": 0.061, "birefringence_at_589_nm": 0.064, "abbe_number": null, "onset_of_direct_absorption_at_1_per_μm_eV": 2.66, "onset_above_band_gap_eV": 0.34, "onset_of_direct_absorption_at_10_per_μm_eV": 3.87, "direct_absorption_at_589_nm_per_μm": 0, "efficiency_of_an_ideal_solar_cell_0.5_μm_thick_by_direct_absorption_percent": 2.5}, "structure": {"cell": {"a": 12.533, "c": 6.673}, "sites": [["Fe", "1a", 0, 0, 0], ["Fe", "2d", "1/3", "2/3", 0.0402], ["C", "6g", -0.0019, 0.3777, 0.4028], ["C", "6g", 0.0336, 0.8058, 0.7975], ["N", "6g", 0.0308, 0.2908, 0.321], ["N", "6g", 0.0348, 0.143, 0.1663], ["N", "6g", 0.0693, 0.8574, 0.2656], ["N", "6g", 0.1403, 0.3007, 0.3589], ["H", "6g", 0.0086, 0.3799, 0.5648], ["H", "6g", 0.0593, 0.468, 0.3384], ["H", "6g", 0.0972, 0.6534, 0.6361], ["H", "6g", 0.1256, 0.8357, 0.8498], ["Br", "2d", "1/3", "2/3", 0.3896], ["Br", "6g", 0.1548, 0.493, 0.9197]], "relaxed_in": "r²SCAN+rVV10", "starting_structure": "a measured one from the Crystallography Open Database"}, "ground_state": {"method": "r²SCAN+rVV10", "program": "dft", "energy_above_hull_meV_per_atom": 274, "magnetic_order": "antiferromagnetic", "kind_of_order_is_decided_in_this_method": false}, "notes_on_the_results": {"notes": ["Every transition is moved up by 1.64 eV, which makes the least direct gap 2.35 eV, as in HSE06. The band gap in HSE06 is 2.32 eV, and without phonons nothing is absorbed between the two.", "The transition across r²SCAN+rVV10's least direct gap, at L, is forbidden or nearly so: its Kane energy 2|p|²/m is under 0.01 eV. No transition at that point up to 3.0 eV higher has a mean Kane energy of 1 eV.", "Direct absorption that is under 1 per μm, but can still matter in a thick piece, begins at the least direct gap of 2.35 eV.", "Some polarisation reaches 1 per μm at 2.65 eV, but from 2.71 to 3.80 eV none does, and only at 3.81 eV do they all. By axis, it is first reached at 2.65 eV across c and 3.81 eV along c. In between, the strongest absorption falls back to 0.00 per μm, at 2.98 eV.", "Up to 9 eV, the mean ε₂, smoothed by 0.1 eV, has 7 peaks, of which the lowest in energy and the most prominent are 1.3 at 4.2 eV, 1.7 at 4.9 eV, 1.9 at 5.5 eV and 1.7 at 7.1 eV.", "The mean index rises by 0.0355 from 656 to 486 nm, for an Abbe number of 22.3, which doesn't count, since the crystal absorbs at or near those wavelengths.", "Sunlight (AM1.5G) offers 8.6 mA/cm² above the band gap of 2.32 eV, of which a film 500 nm thick on a mirror, with no reflection at its front, absorbs 1.4. With only the radiative loss of a perfect absorber with that gap, a film's efficiency would be 2.5%. That is as uncertain as the absorption near the edge.", "The shift exceeds the gap that it corrects, so the strength of the absorption near the edge is uncertain. Where that absorption is strong, the index is uncertain too, even at long wavelengths. In a magnet one shift for all transitions is crude, and those within an ion's own shell, which colour many such crystals, are missing.", "A weaker band lies below the main absorption, and the onset at 1 per μm may be either's.", "The remaining notes are on the crystal's structure and ground state.", "The magnetic order is undecided, since the lowest states are too close to rank with confidence."]}, "run_times": {"this_property": ["HSE06 single point with band energies (71 atoms, 9 k-points, bands at 7 k-points, spin-polarised): 2.1 min on 32 vCPUs (AMD EPYC).", "r²SCAN+rVV10 single point with independent-particle optics (71 atoms, 45 k-points, 362 bands, k·p interpolation between the k-points, spin-polarised): 1.9 min on 16 vCPUs (AMD EPYC).", "r²SCAN+rVV10 single point with independent-particle optics (71 atoms, 45 k-points, 1 k-point for the optics, 103 empty bands, spin-polarised): 2.2 min on 16 vCPUs (AMD EPYC).", "Together these used 2.2 vCPU-hours."]}}